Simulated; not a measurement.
{"formula": "RuCuP", "space_group": "Pmn2_1", "property": "orbital make-up of the electronic states", "method": {"name": "r²SCAN, with Löwdin's projections of the states", "program": "our DFT code", "known_error": "In our tests on 61 crystals, our DFT code and VASP agreed within 0.05 eV on a centre and 1 point on a share nine times in ten, but another choice of orbitals often changes a share by 10 to 60% of itself, and typically moves a centre by 0.1 eV, or by 0.3 for an early metal's d and 0.7 for a metal's p."}, "notes": ["Our DFT code projects the states on free atoms' orbitals, made orthogonal by Löwdin's method, and our own script averages over energy, so counts and shares are approximate.", "A shell's centre is the mean energy of the middle 80% of its filled states, over all its element's atoms, and its marks are the means around their 10% and 90% points. Its count includes its share of the bonds, so a formally empty shell has one too.", "Energies are from the Fermi level, and states are counted down to −12 eV, or −17 for P 3p. A shell may have gaps between its marks, so its centre is a mean and needn't be a level. Weight in a distant band can pull a mark far out, and the centre too.", "Densities of states are of both spins, and are converged to about 5%, except beside narrow peaks and in dips. Those at the Fermi level are averaged over about 0.1 eV, so beside a steep edge they take in its tail.", "The rest of the states lies in shells that aren't named, such as most elements' outer s, or in no orbital, as between the atoms. Most metals' empty p shells aren't projected on, so their neighbours' counts and shares take in part of that weight."], "values": {"filled_shells": {"Ru 4d": {"electrons_per_atom": 7.3, "centre_eV": -2.99, "lower_mark_eV": -6.1, "upper_mark_eV": -0.9}, "Cu 3d": {"electrons_per_atom": 9.7, "centre_eV": -3.26, "lower_mark_eV": -4.7, "upper_mark_eV": -2.2}, "P 3p": {"electrons_per_atom": 3.6, "centre_eV": -5.37, "lower_mark_eV": -7.1, "upper_mark_eV": -1.9}}, "states_at_the_fermi_level_per_eV_per_atom": 0.21, "mean_states_per_eV_per_atom_in_ranges_from_the_fermi_level": {"−1.5 to 0 eV": 0.65, "−0.3 to 0 eV": 0.22, "0 to 0.3 eV": 0.21, "0 to 1.5 eV": 0.32}, "shares_at_the_fermi_level_percent": {"Ru 4d": 53, "P 3p": 21, "Cu 3d": 10, "the rest": 15}, "states_at_the_fermi_level_per_eV_per_atom_of_its_element": {"Ru 4d": 0.33, "Cu 3d": 0.063, "P 3p": 0.13}}, "structure": {"cell": {"a": 3.689, "b": 5.347, "c": 4.248}, "sites": [["Ru", "2a", 0, 0.0402, 0], ["Cu", "2a", 0, 0.5932, 0.266], ["P", "2a", 0, 0.2203, 0.4908]], "relaxed_in": "r²SCAN", "starting_structure": "a calculated one from the Alexandria database"}, "ground_state": {"method": "r²SCAN", "program": "our DFT code", "energy_above_hull_meV_per_atom": 44, "magnetic_order": "none"}, "notes_on_the_results": {"notes": ["Within 1.5 eV of the Fermi level the density of states, per eV and atom and averaged over about 0.1 eV, is highest (1.05) at −1.10 eV. Within 1.5 eV of the Fermi level it is lowest (0.20) at −0.05 eV."]}, "run_times": {"this_property": ["Our DFT code, r²SCAN single point with density of states (6 atoms, 630 k-points, 3,456-point k-mesh for the density of states): 29 s on 16 vCPUs (AMD EPYC)."]}}